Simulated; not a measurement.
{"formula": "CsCo2SbBr8", "space_group": "R-3", "property": "electric field gradients and quadrupole couplings", "method": {"name": "r²SCAN+U+rVV10 (U = 2.3 eV on Co)", "program": "dft", "known_error": "In our tests on 74 crystals, none a known magnet or with a U, 83 quadrupole couplings lay typically 10% from the measured ones, but small ones can be far off, and in four salts with nearly degenerate d orbitals Fe's Mössbauer splittings were mostly 1.6 to 3 times too large."}, "notes": ["The gradients are for atoms at rest. Vzz is the tensor's principal value of largest size. A coupling is the size of eQVzz/h, for the isotope's tabulated quadrupole moment Q (Stone, IAEA, INDC(NDS)-0833, 2021). A site's number counts its element's sites in the structure's order.", "Spin–orbit coupling is left out, which can move the gradients at and beside Sb. In our tests it moved some heavy elements' by next to nothing, and Bi's in Bi₂Se₃ by over half.", "The gradients are those of the magnetic state, whose order, uneven filling of the orbitals or slight distortion can give a site a gradient or an asymmetry that the structure's symmetry forbids. Where it makes a site's atoms differ, the largest is given. An NQR line leaves out the hyperfine field of that order, which would split it.", "The remaining notes are on the crystal's structure and ground state.", "In our tests on five chlorides and bromides, the gap in r²SCAN with a U was up to 1.5 eV too narrow.", "With spin–orbit coupling a gap in r²SCAN+U+rVV10 is usually too narrow, so it needn't be nearer the real one than the gap without.", "r²SCAN+U+rVV10 can choose the wrong magnetic order, or give one to a crystal that really has none."], "caution": "Some of these results are doubtful; see the notes after them.", "structure": {"cell": {"a": 6.747, "c": 29.023}, "sites": [["Cs", "3a", 0, 0, 0], ["Co", "6c", 0, 0, 0.2491], ["Sb", "3b", 0, 0, 0.5], ["Br", "6c", 0, 0, 0.3298], ["Br", "18f", -0.0017, 0.3158, 0.8892]], "relaxed_in": "r²SCAN+U+rVV10 (U = 2.3 eV on Co)", "starting_structure": "a calculated one from the Alexandria database"}, "values": {"sites": {"Cs": {"Vzz_1e21_V_per_m2": 3.71, "asymmetry": 0.0, "isotope": "133Cs", "quadrupole_coupling_size_MHz": 0.308, "highest_NQR_line_MHz": 0.066}, "Co": {"Vzz_1e21_V_per_m2": 0.96, "asymmetry": 0.0, "isotope": "59Co", "quadrupole_coupling_size_MHz": 9.79, "highest_NQR_line_MHz": 2.1}, "Sb": {"Vzz_1e21_V_per_m2": -0.24, "asymmetry": 0.0, "isotope": "121Sb", "quadrupole_coupling_size_MHz": 3.15, "highest_NQR_line_MHz": 0.945}, "Br1": {"Vzz_1e21_V_per_m2": 22.6, "asymmetry": 0.0, "Vzz_axis": "along c (towards a neighbouring Co)", "isotope": "79Br", "quadrupole_coupling_size_MHz": 168, "highest_NQR_line_MHz": 84.2}, "Br2": {"Vzz_1e21_V_per_m2": 26.3, "asymmetry": 0.81, "Vzz_axis": "at 40° to its shortest bond (to Co)", "isotope": "79Br", "quadrupole_coupling_size_MHz": 197, "highest_NQR_line_MHz": 109}}}, "ground_state": {"method": "r²SCAN+U+rVV10", "program": "dft", "energy_above_hull_meV_per_atom": 66, "magnetic_order": "antiferromagnetic"}, "notes_on_the_results": {"notes": ["By Löwdin's projections, Br1's p orbital along the axis of Vzz holds 1.73 electrons, and the two across it 1.89 each on average; Br2's p orbital along the axis of Vzz holds 1.65 electrons, and the two across it 1.89 each on average. These counts move charge from anions to cations, so they compare only between sites with like neighbours, and to about 0.03 electron. In our tests such counts followed large changes of a gradient, but not always those of about 10%.", "Where the asymmetry is near 1, Vzz's sign and axis say little.", "The remaining notes are on the crystal's structure and ground state.", "The electrons with a U may settle in several states, and this is the lowest that a search found in this cell."]}, "run_times": {"this_property": ["r²SCAN+U+rVV10 single point with electric field gradients (12 atoms, 108 k-points, spin-polarised): 72 s on 16 vCPUs (Intel Xeon).", "r²SCAN+U+rVV10 single point (12 atoms, 108 k-points, spin-polarised): 67 s on 16 vCPUs (Intel Xeon).", "Together these used 37 vCPU-minutes."]}}